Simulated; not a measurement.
{"formula": "AgMg2InSe4", "space_group": "Cm", "property": "point defect", "of": {"defect": "Mg vacancy", "site": ["Mg", "2a", 0.2277, 0, 0.5757]}, "method": {"name": "r²SCAN+rVV10 supercell at one k-point, searched from several starting structures in PBEsol, corrected for its size, and set against HSE06's band edges", "program": "VASP 6.6.1, with our DFT code for the band edges and the permittivity, and pydefect 0.10.1 for the correction"}, "notes": ["Charges from +2 to −2 were calculated, in a supercell of 48 atoms whose images lie 10.1 Å apart. There, at one mean-value k-point, away from Γ, VASP relaxed 27 defect structures with PBEsol, and then, with r²SCAN+rVV10, the best at each charge that the defect held. A relaxation stops, often at its first step in the second functional, once it is predicted to gain under 4 meV more in the first or 8 meV in the second, and that gain is counted. One that runs out of steps may have up to 50 meV left. The size correction (after Kumagai and Oba) uses a static permittivity of 8.3 to 9.8 by axis. Of two sites it is on the one that is lowest at a charge of −2, by 0.17 eV in PBEsol. Its other charges were started only there, and on another site its levels may differ.", "The remaining notes are on the crystal's structure and ground state.", "r²SCAN+rVV10 puts Cu's and Ag's filled d levels too high, so such a compound's gap is typically 0.6 to 1.1 eV too narrow, and can close."], "caution": "Some of these results are doubtful; see the notes after them.", "structure": {"cell": {"a": 15.444, "b": 4.238, "c": 7.34, "beta": 117.11}, "sites": [["Ag", "2a", 0, 0, 0], ["Mg", "2a", 0.2277, 0, 0.5757], ["Mg", "2a", 0.7388, 0, 0.0929], ["In", "2a", 0.4761, 0, 0.52], ["Se", "2a", 0.1876, 0, 0.2022], ["Se", "2a", 0.413, 0, 0.7843], ["Se", "2a", 0.6687, 0, 0.6945], ["Se", "2a", 0.9296, 0, 0.2799]], "relaxed_in": "r²SCAN+rVV10", "starting_structure": "a calculated one, made by putting other elements into a structure from the Materials Project or the Crystallography Open Database and relaxing it with the learned potential PET-OMat"}, "values": {"host_band_gap_eV": 1.16, "stable_charges": [0, -1, -2], "transition_levels": [{"charges": "0/-1", "above_valence_band_eV": 0.09, "below_conduction_band_eV": 1.07}, {"charges": "-1/-2", "above_valence_band_eV": 0.92, "below_conduction_band_eV": 0.24}], "formation_energy_with_fermi_level_at_valence_band_top_eV": {"+2": 2.43, "0": 1.56, "-1": 1.66, "-2": 2.58}, "formation_energy_with_fermi_level_in_mid_gap_eV": 1.08, "growth_for_these_energies": {"favours_the_defect": "most", "chemical_potentials_from_elements_at_0_K_eV": {"Mg": -2.88}, "in_equilibrium_with": ["the phases into which the crystal would decompose, in its place", "solid MgSe from the Materials Project", "solid MgSe₂ from the Materials Project"]}, "opposite_growth": {"chemical_potentials_from_elements_at_0_K_eV": {"Mg": -2.41}, "in_equilibrium_with": ["the phases into which the crystal would decompose, in its place", "elemental Ag", "solid AgInSe₂ from the Materials Project", "solid MgIn₂Se₄ from the Materials Project"], "adds_to_formation_energy_eV": 0.47}, "unpaired_electrons": {"0": 0, "-1": 1, "-2": 0}}, "ground_state": {"method": "r²SCAN+rVV10", "program": "our DFT code", "energy_above_hull_meV_per_atom": 36, "magnetic_order": "none"}, "notes_on_the_results": {"notes": ["Aligned by the mean electrostatic potential, HSE06's valence-band top lies 0.41 eV below r²SCAN+rVV10's, and its conduction-band bottom 0.19 eV above r²SCAN+rVV10's, whose gap is 0.57 eV with the supercell's settings. Unless it is said below, a deep level stays put while those edges move, so its depth changes by that edge's shift.", "No positive state was found to be stable in the gap (though the crossing (+2/0) lies only 0.43 eV inside the valence band).", "At a charge of −2, its 4 nearest Se (at first 2.52 to 2.61 Å away) move about 0.15 Å inwards. At a charge of −1, with one unpaired electron and 75% of the atoms' spin on three Se and three Ag, its 4 nearest Se (at first 2.52 to 2.61 Å away) move about 0.15 Å inwards. At a charge of 0, one Se atom nearby moves 1.5 Å towards the site, and then has 1 Se at 2.42 Å and 1 In at 2.58 Å.", "These energies put the crystal 36 meV per atom above its competing phases of other formulas, so it is taken as level with them, which narrows the chemical potentials' range or fixes them.", "The following capture's numbers are only for information, and aren't settled, since its level may in truth be shallow. At a charge of −2 the defect can capture a hole from the valence-band top, which frees 0.92 eV. The atoms then move, by 2.1 amu^½ Å in mass-weighted distance, and give 0.15 eV to phonons, so the emission peaks at 0.77 eV. Of that relaxation, 0.09 eV is the correction for the cell's size, mostly for the ions' polarisation beyond it. The motion and its forces are only those within the cell. They relax too little within the cell for the phonons' energy to be told from noise, but by a classical estimate the band is 0.21 eV wide at half its height at 300 K. As it came, that energy is 23 meV, for a Huang–Rhys factor of 6.6, which is only for information. The two states' parabolas cross 0.96 eV up, which is the classical barrier to capture without light. Any error in HSE06's gap passes into these energies.", "At a charge of 0 or above, the vacancy's holes can bond the anions around it in many ways. So further starting structures brought those anions together, or moved one towards the empty site. The most promising new structures, if any, were also relaxed in r²SCAN+rVV10, and count where it finds them clearly lower. A still lower one isn't ruled out. That near the conduction-band bottom, and at so high a charge, (−1/−2) may not lie in the gap at all, given the error of the correction for the cell's size.", "With the Fermi level at the valence-band top, the formation energy is 3.00 eV at a charge of +1. By these runs that charge is never stable, and in a larger cell the defect may not keep it.", "At a charge of +2, where it isn't stable, the last carriers may be the band's own, which only so small a cell holds near the defect. The level (0/−1) lies inside r²SCAN's own valence band, and would leave the gap if it moved with that edge to HSE06's. The depth of the level (−1/−2) is nearly all the valence-band top's move to HSE06's and the size correction, so it may in truth be shallow. Only the nearest neighbours are listed, so longer bonds may be left out."], "on_the_method": {"known_error": "This sort of defect wasn't checked systematically, but donors' levels deeper than 0.1 eV were 0.4 eV from measured ones on average, and anion vacancies' 0.6 eV; formation energies were 0.5 eV off for Schottky and Frenkel pairs, nearly all in halides, and a like calculation of neutral oxygen vacancies was 0.8 eV off."}}, "run_times": {"this_property": ["Our DFT code, r²SCAN single point, 2 runs (8 atoms): 10 s (48 k-points) and 22 s (200 k-points) on 4 vCPUs (AMD EPYC).", "Our DFT code, r²SCAN single point with band energies (8 atoms, 120 k-points, bands at 146 k-points): 12 s on 16 vCPUs (AMD EPYC).", "Our DFT code, r²SCAN single point with band energies (8 atoms, 120 k-points, bands at 21 k-points): 20 s on 4 vCPUs (AMD EPYC).", "Our DFT code, HSE06 single point with band energies (8 atoms, 80 k-points, bands at 1 k-point): 86 s on 16 vCPUs (AMD EPYC).", "Our DFT code, r²SCAN single point with band energies (8 atoms, 108 k-points, bands at 4 k-points): 17 s on 4 vCPUs (AMD EPYC).", "Our DFT code, r²SCAN DFPT Γ-point phonons, permittivity and Born charges with their ground state (8 atoms, 200 k-points, further k-points of its own for the field's response): 2.0 min on 16 vCPUs (AMD EPYC).", "pydefect, finite-size charge corrections, 26 runs: 2 to 4 s each on 4 vCPUs (AMD EPYC), summing to 72 s.", "Its runs, timed or not, include those on the perfect crystal, and any on an element, but not those behind its hull of competing phases."]}}